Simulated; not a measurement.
{"step": "Al(N(CH3)3)* → Al* + N(CH3)3*", "face": "Cu(111)", "about": "Part of a network of reactions for the thermal atomic layer deposition of Cu on itself. The slab was cut from the crystal at rev-vdW-DF2's lattice (a = 3.608 Å), and is 6.2 Å thick, with its lowest 50% of atoms held. In rev-vdW-DF2's tests of this slab with Cl, CO and an adatom, a finer k-mesh than the energies' moved an energy of adsorption by up to 0.02 eV (1.4%), a wider cell (where the site was the same) by 0.03 eV (2.2%), and more held layers by 0.04 eV (3.0%), where the percentages are of those energies' mean size.", "method": "Plane-wave PAW DFT in our DFT code. rev-vdW-DF2 made the structures and vibrations, from starts that learned potentials proposed, and r²SCAN+rVV10, optB88-vdW and RPBE are single points on those structures. optB88-vdW is close kin to rev-vdW-DF2, so their agreement shows little, and RPBE has no dispersion, so it binds large fragments too weakly. A star marks what is adsorbed. Each fragment is alone in its cell on a clean face, where a film that grows is crowded and rough. Energies are electronic, with no zero-point energy unless they say so. The slab is Cu64, with its lowest 32 atoms held, in a cell of 0.90 nm² by 25 Å, with a dipole correction. Its k-mesh is 2×2 shifted for structures and 4×4 shifted for energies, which are extrapolated from a Gaussian smearing of 0.2 eV. Each energy had a search for lower electronic states. rev-vdW-DF2's also tested for a magnet, and the other methods have spin only where it found one. Wavenumbers are with the slab held still, so by the reduced mass the stretch of a bond to one of its atoms is too low, by up to about half where that atom is much the lighter. Reactants and products are each at their lowest found, and apart, from runs that aren't among those timed here. Atoms count as bonded within 1.22 times the sum of their covalent radii plus 0.1 Å, and hollows of different stacking aren't told apart.", "search": "The learned potential PET-MAD began 18 scans and 40 guesses with the bonds half made, and refined the lowest, which it also tried at 24 other places. Another learned potential climbed from 32 copies of the lowest tops. DFT tried 3 of the lowest paths, and a lower one may exist. Moves between sites and conformers are taken to be faster than the step. One calculator jumped between all these structures, which is the likely cause of any warning on its trajectory's energy.", "known_errors": ["Against 15 barriers of small molecules on Ru, Rh, Ir and NiAl, derived from measurements (three are those of functionals that match molecular beams, one of them RPBE), the mean absolute error was 0.41 eV (46% of the mean size) in rev-vdW-DF2, 0.50 (55%) in r²SCAN+rVV10, 0.35 (39%) in optB88-vdW and 0.16 (18%) in RPBE. On average rev-vdW-DF2 put the 7 from the gas 0.56 eV (77%) too low, the 5 splittings on the surface 0.29 eV (31%) too low and the 3 recombinations 0.28 eV (22%) too high. In rev-vdW-DF2, 29 differences between them of over 0.2 eV (0.87 on average) were 58% off, and 86% had the right sign. So rev-vdW-DF2 missed our pass mark (0.2 eV and 25%, with differences under 50% off and 85% right in sign). RPBE met it. Trends between faces are barely tested. No measured case had a halogen, a precursor or a large ligand, or was on Mo or a silicide.", "In all 26 whole reactions that were checked against tabulated enthalpies (of metal halides, carbonyls and RuO₄), all four methods put the way from the gaseous precursor to the film too far uphill, by a mean 1.6 to 1.9 eV a molecule (47% to 57% of the mean size). Their spread doesn't show this error, and how it's shared among the steps is unknown.", "A random 162 steps were searched again on PET-MAD alone, about three times as hard and from another seed. In rev-vdW-DF2 its top was over 0.1 eV lower (about 14% of a typical barrier) in 24, and that much higher in 11. Only 10 of the lower ones were converged saddles that lead to the products, and those were at most 0.5 eV lower.", "As a test of the program alone, VASP made r²SCAN+rVV10 single points on the same structures for 1099 steps of smaller fragments without spin. Its barriers differed from our DFT code's by a mean 0.004 eV (0.6% of their mean size), and by at most 0.03."], "outcome": "The top is a saddle that was converged on DFT's forces, with a negative curvature along its mode. DFT relaxations from its two sides gave the structures before and after it. Those could stop at 0.05 eV/Å, so either may be a shelf and no true minimum.", "top_above_the_reactants_eV": {"rev-vdW-DF2": 0.81, "r²SCAN+rVV10": 0.99, "optB88-vdW": 0.76, "RPBE": 0.84, "range": "0.23 eV, 27% of their mean size (0.23 eV without RPBE)"}, "reaction_energy_eV": {"rev-vdW-DF2": 0.4, "r²SCAN+rVV10": 0.43, "optB88-vdW": 0.35, "RPBE": 0.81, "range": "0.46 eV, 92% of their mean size (0.08 eV without RPBE)", "signs": "agree"}, "rates": {"about": "By transition-state theory, at kT/h over the highest in free energy of the top and the two sides, with no tunnelling, diffusion or count of equivalent paths. Where two fragments meet, a constant is per site, and is to be multiplied by both coverages. The adsorbate's atoms vibrate harmonically on a rigid slab, with imaginary modes and those under 50 cm⁻¹ raised to that, which understates the entropy of what is loosely bound.", "°C": [200, 300, 400], "forward": {"rev-vdW-DF2_zero_point_change_to_the_top_eV": -0.07, "rev-vdW-DF2_prefactor_over_the_top_at_300_°C_per_s": "1.7e+13", "log10_rate_constant_per_s": {"rev-vdW-DF2": [5.4, 6.8, 7.8], "r²SCAN+rVV10": [3.4, 5.2, 6.4], "optB88-vdW": [5.9, 7.2, 8.1], "RPBE": [4.6, 6.2, 7.3], "range": [2.5, 2.0, 1.7], "range_without_RPBE": [2.5, 2.0, 1.7]}}, "backward": {"rev-vdW-DF2_zero_point_change_to_the_top_eV": -0.04, "rev-vdW-DF2_prefactor_over_the_top_at_300_°C_per_s": "1.8e+13", "log10_rate_constant_per_s": {"rev-vdW-DF2": [9.3, 10.0, 10.5], "r²SCAN+rVV10": [7.7, 8.7, 9.4], "optB88-vdW": [9.3, 10.0, 10.5], "RPBE": [13.0, 13.1, 13.1], "range": [5.3, 4.4, 3.7], "range_without_RPBE": [1.6, 1.3, 1.1]}}}, "in_rev-vdW-DF2": {"apart": {"Al(N(CH3)3)*": "Al to 3 Cu", "Al*": "Al to 3 Cu", "N(CH3)3*": "N to 1 Cu"}, "along_the_path": {"before": {"eV_against_the_top_on_the_structures_mesh": -0.79, "parting_Al1–N6_Å": 2.05, "bonded": "Al to 3 Cu"}, "top": {"eV_against_the_top_on_the_structures_mesh": 0.0, "parting_Al1–N6_Å": 3.37, "bonded": "Al to 3 Cu"}, "after": {"eV_against_the_top_on_the_structures_mesh": -0.38, "parting_Al1–N6_Å": 5.33, "bonded": "Al to 3 Cu; N to 1 Cu"}}, "at_the_top": {"bonds_to_the_slab_Å": {"Al1–Cu(s)": [2.4, 2.4, 2.48]}, "own_bonds_Å": {"C2–N6": 1.46, "N6–C7": 1.46, "N6–C11": 1.46}, "bader_charge_e": 0.81, "bader_charges_e": {"Al1": 0.84, "C2": 0.33, "N6": -0.97, "C7": 0.33, "C11": 0.32}, "work_function_eV": {"clean": 5.02, "with_it": 4.12}, "d_band_centre_of_the_bonded_atoms_when_clean_eV": -2.44, "largest_move_of_a_slab_atom_Å": 0.09, "wavenumbers_cm-1": "55i 37 40 59 81 97 114 136 247 266 275 292 378 412 420 815 1021 1022 1030 1075 1079 1162 1249 1253 1382 1388 1411 1419 1422 1425 1437 1447 1450 2816 2824 2835 2936 2943 2945 2979 2997 2997", "structure_Å": "Al1 0.00 0.00 1.85; C2 2.85 0.23 4.02; H3 1.90 -0.34 4.10; H4 3.26 0.35 5.04; H5 3.55 -0.38 3.43; N6 2.62 1.50 3.35; C7 1.62 2.30 4.05; H8 0.67 1.74 4.14; H9 1.95 2.57 5.08; H10 1.42 3.23 3.49; C11 3.86 2.24 3.23; H12 3.69 3.19 2.69; H13 4.60 1.65 2.67; H14 4.30 2.48 4.23; Cu(s) -1.44 -0.83 0.01; Cu(s) 1.18 -0.86 -0.04; Cu(s) -0.16 1.46 -0.04"}}, "run_times": ["a search for a fragment's poses with the learned potential PET-MAD (78 atoms): 452 s on 16 vCPUs (AMD EPYC).", "a search for a step's saddles with the learned potential PET-MAD (78 atoms): 1,661 s on 16 vCPUs (Intel Xeon).", "rev-vdW-DF2 search for a saddle and its ends in our DFT code, with the learned potential PET-MAD choosing the steps, 2 runs (78 atoms): 497 to 720 s each on 16 vCPUs (AMD EPYC, Intel Xeon).", "rev-vdW-DF2 relaxation of a slab in our DFT code (64 atoms): 33 s on 16 vCPUs (AMD EPYC).", "rev-vdW-DF2 single point on a slab in our DFT code, with a search for lower electronic states, 3 runs (64 to 78 atoms): 22 to 604 s each on 16 vCPUs (AMD EPYC).", "r²SCAN+rVV10 single point on a slab in our DFT code, with a search for lower electronic states, 2 runs (64 to 78 atoms): 210 to 338 s each on 16 vCPUs (AMD EPYC).", "optB88-vdW single point on a slab in our DFT code, with a search for lower electronic states, 2 runs (64 to 78 atoms): 73 to 89 s each on 16 vCPUs (Intel Xeon).", "RPBE single point on a slab in our DFT code, with a search for lower electronic states, 2 runs (64 to 78 atoms): 50 to 133 s each on 16 vCPUs (AMD EPYC, Intel Xeon).", "searches for saddles and their ends with a learned potential, and not DFT (78 atoms): 19 s on one shared H100.", "rev-vdW-DF2 force constants of an adsorbate by finite differences in our DFT code, 3 runs (78 atoms): 367 to 1,256 s each on 16 vCPUs (AMD EPYC, Intel Xeon)."]}